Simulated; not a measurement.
{"formula": "BaPd2As2", "space_group": "I4/mmm", "property": "band gap", "method": {"name": "HSE06, without phonons or spin–orbit coupling", "program": "dft", "known_error": "In our tests HSE06 closed several narrow gaps, of up to 0.3 eV, and an optical one of 0.75 eV. A zero can also be false where the real crystal has a lower symmetry."}, "caution": "The crystal's structure or ground state is in some doubt; see the notes after the results.", "values": {"band_gap_eV": 0.0}, "measured": ["Measured: band gap 0 eV (a metal, no gap)."], "structure": {"cell": {"a": 4.5, "c": 10.506}, "sites": [["Ba", "2a", 0, 0, 0], ["Pd", "4d", 0, 0.5, 0.25], ["As", "4e", 0, 0, 0.37]], "relaxed_in": "r²SCAN", "starting_structure": "a calculated one from the Materials Project"}, "ground_state": {"method": "r²SCAN", "program": "dft", "energy_above_hull_meV_per_atom": 25, "band_gap_eV": 0.0, "magnetic_order": "none"}, "notes_on_the_results": {"notes": ["The remaining notes are on the crystal's structure and ground state.", "The crystal lies 25 meV per atom above another structure of this formula, one from the Materials Project in space group I4/mmm too but with its atoms arranged differently."]}, "run_times": {"this_property": ["HSE06 single point with band energies (5 atoms, 147 k-points, bands at 5 k-points): 13 min on 16 vCPUs (AMD EPYC)."]}}